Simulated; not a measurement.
{"formula": "Ba2SiSe2S2", "space_group": "P2_1/m", "property": "band gap under pressure", "method": {"name": "r²SCAN+rVV10, from cells of slightly less and more volume with the shape and atoms relaxed, at 0 K", "program": "dft", "known_error": "In our tests of r²SCAN on nine mostly stiff crystals without moments, the gap's dE/d ln V was on average 1.0 eV from the measured one and its dE/dP 7 meV per GPa, though a soft crystal's error per GPa can be many times that."}, "notes": ["The remaining notes are on the crystal's structure and ground state.", "The gap in r²SCAN+rVV10 is typically 20 to 30% too narrow, by our tests."], "structure": {"cell": {"a": 6.559, "b": 6.989, "c": 9.113, "beta": 109.89}, "sites": [["Ba", "2e", 0.1688, 0.25, 0.4053], ["Ba", "2e", 0.296, 0.25, 0.9637], ["Si", "2e", 0.6958, 0.25, 0.7797], ["Se", "4f", 0.476, 0.5079, 0.7128], ["S", "2e", 0.8459, 0.25, 0.029], ["S", "2e", 0.9145, 0.25, 0.6542]], "relaxed_in": "r²SCAN+rVV10", "starting_structure": "a calculated one from the Open Quantum Materials Database"}, "values": {"gap_slope_with_pressure_meV_per_GPa": -65.8, "gap_slope_with_log_volume_eV": 2.01, "least_direct_gap_slope_with_log_volume_eV": 1.95, "hydrostatic_bulk_modulus_GPa": 30.6}, "ground_state": {"method": "r²SCAN+rVV10", "program": "dft", "energy_above_hull_meV_per_atom": 37, "band_gap_eV": 2.89, "magnetic_order": "none"}, "notes_on_the_results": {"notes": ["With 2% less and more volume (steps of 0.02 in ln V), and the shape and atoms relaxed, the pressure changes by +0.65 and −0.57 GPa, which is a bulk modulus of 30.6 GPa. Each 1% of volume changes a by 0.53%, b by 0.31% and c by 0.09%, and the angles too.", "The r²SCAN+rVV10 gap changes by −41 meV when squeezed and by +39 meV when stretched, so dE/d ln V is 2.01 eV and dE/dP is −65.8 meV per GPa.", "The least direct gap changes by −39 meV when squeezed and by +38 meV when stretched, so its dE/d ln V is 1.95 eV and its dE/dP is −63.7 meV per GPa.", "The remaining notes are on the crystal's structure and ground state.", "The crystal lies 37 meV per atom above another structure of this formula, one from OQMD in space group P2_1/m too but with its atoms arranged differently."]}, "run_times": {"this_property": ["r²SCAN+rVV10 relaxation in a fixed cell, 9 runs (14 atoms, 96 k-points): from 16 s (3 steps) to 32 s (6 steps) on 16 vCPUs (AMD EPYC), summing to 3.3 min.", "r²SCAN+rVV10 single point with band energies, 3 runs (14 atoms, 24 k-points): from 10 s (bands at 40 k-points) to 12 s (bands at 51 k-points) on 16 vCPUs (AMD EPYC), summing to 33 s.", "Together these used 61 vCPU-minutes."]}}